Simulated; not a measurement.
{"formula": "La2MnCuN", "space_group": "P4/mmm", "property": "magnetocrystalline anisotropy and orbital moments", "method": {"name": "r²SCAN with spin–orbit coupling, in the projected form, by second variation, summed by tetrahedra", "program": "dft", "known_error": "On 20 ferromagnetic metals in our tests, given their measured structures and orders, it had the measured easy direction for 16 and the anisotropy constant within a factor of two for 10, but another order can reverse its sign. r²SCAN has no unique form for spins that can tilt. On 60 random magnets with small cells, in the DFT code but with smearing, older PAW data and coarser k-meshes, the spin–orbit part in its multicollinear form, which we trust less, differed from the projected form's by a median of 21%, and had the other sign for 6. In the projected form, second variation came within 10% of self-consistent runs for 56 of the 58 of those that had both."}, "notes": ["In the calculated order, spins are opposed in all of the Mn–Mn pairs at 3.78 Å and in none at 5.23 Å. The real crystal's pattern can be another.", "The anisotropy is for 0 K, and includes the dipolar energy. We haven't tested the orbital moments against measurements.", "The remaining notes are on the crystal's structure and ground state.", "r²SCAN can give a metal moments that are too large, or that the real one lacks, and can choose the wrong order."], "structure": {"cell": {"a": 5.235, "c": 3.777}, "sites": [["La", "2e", 0, 0.5, 0.5], ["Mn", "1a", 0, 0, 0], ["Cu", "1c", 0.5, 0.5, 0], ["N", "1b", 0, 0, 0.5]], "relaxed_in": "r²SCAN", "starting_structure": "a calculated one from the Alexandria database"}, "values": {"anisotropy_constant_MJ_per_m3": -0.49, "anisotropy_energy_meV_per_magnetic_atom": -0.32, "easy_plane_at_right_angles_to": "c", "direction_is_clear_of_the_k_point_error": true, "orbital_moments_μB": {"spins along c": {"Mn": -0.005}, "spins along a": {"Mn": 0.003}}}, "ground_state": {"method": "r²SCAN", "program": "dft", "energy_above_hull_meV_per_atom": 50, "magnetic_order": "antiferromagnetic"}, "notes_on_the_results": {"notes": ["Spin–orbit coupling is added to the collinear state by second variation. In r²SCAN the spin moments within atomic spheres are Mn ±2.81, Cu ±0.04 μB.", "The spins lie in the plane at right angles to c. Along c they cost 0.316 meV per magnetic atom more, so K = −0.49 MJ/m³, to within about 0.01 from the k-points and how they are summed.", "In meV per magnetic atom, the energy along a less that along c is made of −0.294 from spin–orbit coupling in second variation with smearing, +0.007 from removing the smearing and −0.029 from the dipolar fields between the atoms (without a sample's shape). Half the change in each element's spin–orbit energy is La +0.019, Mn −0.316, Cu +0.007, N +0.000. That splits what two elements cause together equally between them, and would add up to the first part if second order were exact.", "Orbital moments are means over a site's atoms, projected on orthogonalised (Löwdin) atomic orbitals, in second variation, and positive where parallel to the atom's spin.", "The dipolar part is summed over the spin density of the run without spin–orbit coupling. It leaves out each atom's field on itself, taking an atom to be all the points that lie nearest to it. With touching spheres as the atoms, it would be −0.058 meV per magnetic atom, in place of −0.029.", "In its projected form, r²SCAN sees the spin density only along the direction that is being tested, so a tilt of the spins away from that direction has no exchange field.", "The finest k-mesh has 1,960 points. The directions' energies are summed on it by tetrahedra, which have no smearing but converge more slowly with the k-mesh. The density, the spin and orbital moments and the elements' shares have a Gaussian smearing of 0.1 eV. The PAW data and the cutoff, of 561 eV, are the defaults of the DFT code."]}, "run_times": {"this_property": ["r²SCAN single point (10 atoms, 245 k-points, spin-polarised): 40 s on 4 vCPUs (Intel Xeon).", "NumPy and SciPy, dipolar sum over the spin density: 7 s on 4 vCPUs (Intel Xeon).", "r²SCAN single point with force-theorem magnetic anisotropy, continued from the converged state (10 atoms, 245 k-points, 1,960-point k-mesh for the non-self-consistent bands, spin-polarised): 7.6 min on 4 vCPUs (Intel Xeon).", "Together these used 33 vCPU-minutes."]}}